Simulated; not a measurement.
{"material": "amorphous SiO₂/largely crystalline HfO₂ with an oxide layer of 75% Mg and 25% Sc", "family": "dipole layers between amorphous silica and largely crystalline hafnia", "design": {"dopant": "Mg", "codopant": "Sc", "share": 25}, "added_cations_1e14_per_cm2": {"Mg": 5.44, "Sc": 1.81}, "method": "Learned potentials made this structure. NEP89 quenched the two films, and PET-MAD relaxed them, and then, with every mass set to 25 u, melted the middle of the stack at 5000 K, held it at 3200 K for 4.5 ps, cooled it to 1400 K in 9 ps and then to 100 K, and relaxed it. r²SCAN at 500 eV (PAW, Γ point, dipole correction) then relaxed it for up to 12 steps, towards 0.12 eV/Å. Atoms tagged 0 stayed where the potentials put them, and those tagged 2 moved as one body. The undoped stacks' and crystalline oxides' values were calculated beforehand in the DFT code, with the same PAW files. A threshold shift is the vacuum step of a blank, which is the same stack with a layer of HfO₂, less this stack's.", "check_against_measurements": "This method missed its check: for six elements, differences between mean shifts were 0.32 V off, where 0.25 was allowed and predicting no change gives 0.44. That supports a large change's direction, and not its size. The other quantities are unchecked. Measured with Sc alone, in other stacks: −0.05 V for a whole film of its oxide, with fixed charge taken out (Adachi et al., ECS Transactions 11(4), 157, 2007).", "limits": "There is no silicon channel, gate metal or fixed charge, and the layer was put at the interface by hand. The potentials have no explicit long-range electrostatics. PET-MAD's energies favour large dipoles more than r²SCAN's do, so it probably exaggerates differences between layers. The slab's free faces can set its gap. The melt's height is fixed by an assumed volume for each oxide, which the added thickness mostly repeats.", "note": "This is one small glass. Its step scatters from glass to glass by 0.6 to 1.2 V, depending on the layer, so only the mean of many is a prediction. A state's shares are as the DFT code divides it among the atoms, and another division would give other shares.", "zero_of_the_shifts": "The blank only adds HfO₂ to HfO₂, which should shift nothing, yet its vacuum step lies 0.26 ± 0.05 V from that of the stack with no layer, for an unknown cause. So the zero of these shifts is unsure by about that much, and those from the blank were mostly more negative than the measured ones.", "threshold_shift_of_all_cells_V": {"mean": -0.385, "standard_error": 0.079, "cells": 128, "mean_from_the_stack_with_no_layer": -0.121}, "r2SCAN": {"vacuum_step_hafnia_less_silica_eV": -0.771, "slab_gap_eV": 3.873, "highest_filled_state_shares": {"Si": 0.07, "O": 0.92, "Hf": 0.0, "Mg": 0.0, "Sc": 0.0}, "lowest_empty_state_shares": {"Si": 0.0, "O": 0.46, "Hf": 0.53, "Mg": 0.0, "Sc": 0.0}, "threshold_shift_V": -0.633, "largest_force_left_eV_per_angstrom": 0.065, "dopants": {"Mg": {"effective_coordination_number": 4.26, "oxygen_bond_angstrom": 2.04, "share_of_its_oxygens_on_Si": 0.55, "share_of_its_oxygens_on_Hf": 0.73}, "Sc": {"effective_coordination_number": 4.14, "oxygen_bond_angstrom": 2.051, "share_of_its_oxygens_on_Si": 0.44, "share_of_its_oxygens_on_Hf": 0.67}}, "Si_O_Si_bridges": 39, "oxygens_on_one_Si": 17, "O_O_bonds": 0}, "structure_from_the_learned_potentials": {"cell_angstrom": [10.5, 10.5, 28.0], "elements": "Si O Si O O Si Si O Si O O O O Si O Si O O O O Si O Si O O Si Si Si O O O O Si O O Si O O O Si O O O Si O Si O O O O O O O Si Si O O O O O O O Si Si Si O Si O O Si O O O Hf O O O Hf Hf O Hf O O O O O O O O O O Hf O O O Hf O O O Hf O O O O O Hf O O O Hf O Hf O Hf Hf O Hf O O O O O Hf Hf O Hf Hf O O O Hf O Hf Hf O O Hf O O O Hf O Hf Hf Mg O O O Mg Mg Mg O O O Sc O Sc O O Mg Mg", "tags": "00001100011011111111101000011110101011010100110101001100111000000000110012211121221212212221111111212211222122122122121112221111221221122122211111111111111111111", "positions_angstrom": [[4.75, 7.036, 8.542], [2.42, 5.132, 5.796], [0.911, 1.338, 6.061], [9.968, 1.146, 5.292], [9.384, 7.95, 12.179], [7.409, 5.721, 9.223], [4.015, 5.354, 6.174], [6.361, 6.863, 8.752], [9.177, 10.267, 5.725], [10.24, 8.22, 9.654], [7.924, 9.14, 10.37], [8.077, 5.046, 7.895], [1.366, 0.311, 13.259], [4.112, 0.666, 10.921], [6.716, 4.656, 10.218], [8.991, 7.934, 10.608], [2.82, 4.466, 10.447], [8.881, 9.57, 14.925], [4.511, 0.896, 9.366], [2.193, 8.728, 9.231], [2.177, 4.861, 9.139], [4.184, 5.686, 7.783], [2.997, 8.281, 10.562], [8.884, 2.545, 8.007], [4.571, 6.675, 5.386], [6.017, 2.934, 6.149], [1.333, 4.062, 6.39], [8.122, 0.275, 10.522], [2.09, 7.785, 11.746], [7.612, 3.703, 12.616], [3.704, 9.596, 11.215], [9.097, 10.41, 7.365], [1.842, 1.716, 12.645], [2.568, 8.235, 5.405], [2.798, 1.509, 11.365], [8.727, 3.839, 7.034], [1.583, 5.453, 13.464], [7.042, 1.094, 9.632], [7.56, 3.459, 5.944], [5.647, 6.799, 13.787], [10.188, 4.301, 6.397], [6.176, 6.093, 12.399], [1.618, 2.688, 5.555], [0.97, 7.788, 8.758], [1.338, 6.215, 8.893], [1.317, 3.877, 13.634], [4.386, 8.223, 7.482], [7.967, 0.513, 12.106], [6.209, 0.022, 7.401], [9.551, 0.73, 9.812], [0.701, 8.116, 7.223], [10.209, 9.089, 5.205], [0.156, 3.688, 14.751], [3.271, 7.86, 18.069], [6.171, 10.5, 5.771], [0.667, 1.459, 7.661], [8.491, 6.474, 10.149], [8.229, 4.417, 15.397], [4.126, 7.252, 9.998], [5.818, 1.536, 5.31], [7.659, 10.104, 5.195], [1.819, 3.884, 7.911], [4.148, 8.184, 5.859], [5.887, 1.155, 8.511], [1.2, 8.951, 5.919], [4.926, 4.071, 5.757], [9.696, 1.158, 8.251], [5.078, 9.391, 5.27], [6.816, 7.873, 14.296], [6.414, 4.565, 11.822], [1.77, 10.483, 5.931], [5.759, 2.565, 7.72], [1.903, 8.011, 18.973], [4.356, 2.469, 22.38], [0.356, 9.472, 20.792], [9.64, 6.096, 17.941], [1.845, 0.71, 16.027], [6.337, 9.426, 18.527], [7.022, 7.719, 21.278], [7.802, 1.616, 14.463], [4.359, 5.967, 22.379], [3.213, 0.719, 22.802], [0.496, 8.84, 16.788], [5.655, 7.717, 22.75], [1.605, 5.622, 16.289], [0.358, 5.971, 20.792], [5.607, 9.471, 20.794], [5.25, 3.51, 12.115], [0.403, 4.218, 22.747], [8.132, 2.469, 20.989], [8.135, 5.969, 20.987], [0.93, 1.935, 17.432], [6.833, 7.619, 19.208], [5.297, 0.796, 11.972], [1.464, 4.351, 19.171], [5.887, 5.897, 18.606], [0.714, 2.916, 12.395], [8.468, 9.229, 17.727], [8.463, 4.219, 22.8], [10.006, 4.703, 19.164], [5.604, 2.47, 20.793], [3.215, 7.72, 22.801], [9.481, 6.86, 15.248], [6.813, 6.372, 16.864], [0.353, 2.468, 20.789], [9.608, 2.468, 22.377], [3.212, 4.22, 22.805], [4.441, 8.932, 18.4], [5.654, 4.218, 22.749], [9.611, 9.468, 22.38], [6.876, 0.748, 19.15], [9.607, 5.968, 22.377], [0.406, 0.72, 22.749], [6.282, 2.065, 13.076], [1.771, 4.219, 21.276], [2.885, 9.47, 20.99], [0.504, 9.904, 15.221], [5.607, 5.968, 20.792], [3.288, 7.971, 16.427], [4.273, 7.717, 13.842], [7.022, 4.268, 19.188], [8.465, 0.721, 22.804], [4.358, 9.469, 22.379], [7.021, 0.719, 21.279], [2.52, 2.991, 16.854], [7.967, 0.68, 16.185], [6.339, 4.241, 15.846], [2.546, 2.722, 13.869], [2.882, 2.47, 20.991], [2.885, 5.968, 20.99], [5.874, 2.44, 18.507], [5.655, 0.721, 22.751], [1.771, 0.718, 21.275], [3.671, 1.666, 15.686], [5.096, 4.194, 17.521], [8.133, 9.469, 20.996], [1.773, 7.719, 21.276], [1.124, 0.633, 18.916], [8.464, 7.716, 22.804], [0.405, 7.72, 22.748], [7.02, 4.219, 21.276], [4.63, 1.359, 17.435], [10.094, 5.201, 16.134], [8.084, 7.911, 16.124], [8.12, 9.214, 13.136], [1.449, 8.3, 14.266], [7.156, 2.393, 16.998], [5.267, 5.569, 14.78], [4.764, 9.022, 15.495], [8.92, 3.191, 13.993], [2.768, 4.746, 17.69], [5.347, 2.699, 14.832], [4.001, 0.028, 14.567], [3.888, 6.341, 18.352], [0.21, 9.319, 18.602], [9.894, 0.97, 16.437], [2.559, 6.766, 14.981], [6.427, 9.628, 16.432], [10.062, 3.512, 17.574], [0.616, 7.186, 12.817], [2.926, 9.304, 13.199]]}, "structure_after_r2SCAN": {"cell_angstrom": [10.5, 10.5, 28.0], "elements": "Si O Si O O Si Si O Si O O O O Si O Si O O O O Si O Si O O Si Si Si O O O O Si O O Si O O O Si O O O Si O Si O O O O O O O Si Si O O O O O O O Si Si Si O Si O O Si O O O Hf O O O Hf Hf O Hf O O O O O O O O O O Hf O O O Hf O O O Hf O O O O O Hf O O O Hf O Hf O Hf Hf O Hf O O O O O Hf Hf O Hf Hf O O O Hf O Hf Hf O O Hf O O O Hf O Hf Hf Mg O O O Mg Mg Mg O O O Sc O Sc O O Mg Mg", "tags": "00001100011011111111101000011110101011010100110101001100111000000000110012211121221212212221111111212211222122122122121112221111221221122122211111111111111111111", "positions_angstrom": [[4.75, 7.036, 8.542], [2.42, 5.132, 5.796], [0.911, 1.338, 6.061], [9.968, 1.146, 5.292], [9.459, 7.994, 12.152], [7.437, 5.745, 9.211], [4.015, 5.354, 6.174], [6.361, 6.863, 8.752], [9.177, 10.267, 5.725], [10.247, 8.285, 9.622], [7.932, 9.144, 10.357], [8.077, 5.046, 7.895], [1.546, 0.354, 13.254], [4.135, 0.675, 10.883], [6.795, 4.646, 10.192], [9.027, 7.957, 10.596], [2.656, 4.431, 10.515], [9.164, 9.615, 14.865], [4.51, 0.871, 9.324], [2.216, 8.701, 9.22], [2.069, 4.833, 9.184], [4.184, 5.686, 7.783], [3.01, 8.276, 10.567], [8.884, 2.545, 8.007], [4.571, 6.675, 5.386], [6.017, 2.934, 6.149], [1.333, 4.062, 6.39], [8.128, 0.272, 10.495], [2.108, 7.776, 11.74], [7.8, 3.698, 12.533], [3.756, 9.597, 11.191], [9.097, 10.41, 7.365], [1.96, 1.758, 12.598], [2.568, 8.235, 5.405], [2.804, 1.52, 11.252], [8.727, 3.839, 7.034], [1.711, 5.487, 13.452], [7.045, 1.1, 9.626], [7.56, 3.459, 5.944], [5.888, 6.838, 13.739], [10.188, 4.301, 6.397], [6.414, 6.13, 12.355], [1.618, 2.688, 5.555], [0.97, 7.788, 8.758], [1.277, 6.202, 8.896], [1.515, 3.902, 13.604], [4.386, 8.223, 7.482], [7.981, 0.528, 12.077], [6.209, 0.022, 7.401], [9.558, 0.736, 9.812], [0.701, 8.116, 7.223], [10.209, 9.089, 5.205], [0.428, 3.641, 14.782], [3.621, 7.886, 17.978], [6.171, 10.5, 5.771], [0.667, 1.459, 7.661], [8.535, 6.503, 10.115], [8.525, 4.469, 15.263], [4.136, 7.241, 10.002], [5.818, 1.536, 5.31], [7.659, 10.104, 5.195], [1.819, 3.884, 7.911], [4.148, 8.184, 5.859], [5.887, 1.155, 8.511], [1.2, 8.951, 5.919], [4.926, 4.071, 5.757], [9.696, 1.158, 8.251], [5.078, 9.391, 5.27], [7.044, 7.915, 14.273], [6.586, 4.585, 11.805], [1.77, 10.483, 5.931], [5.759, 2.565, 7.72], [2.266, 8.045, 18.894], [4.743, 2.501, 22.285], [0.743, 9.505, 20.696], [9.968, 6.185, 17.84], [2.128, 0.773, 15.976], [6.694, 9.461, 18.459], [7.409, 7.751, 21.182], [8.046, 1.639, 14.384], [4.746, 6.0, 22.284], [3.6, 0.752, 22.706], [0.791, 8.866, 16.729], [6.042, 7.75, 22.654], [1.896, 5.663, 16.213], [0.745, 6.003, 20.696], [5.994, 9.504, 20.698], [5.408, 3.562, 12.142], [0.79, 4.251, 22.651], [8.519, 2.501, 20.893], [8.522, 6.002, 20.891], [1.23, 2.01, 17.366], [7.187, 7.645, 19.125], [5.302, 0.884, 11.938], [1.807, 4.392, 19.073], [6.237, 5.934, 18.525], [0.784, 2.93, 12.421], [8.764, 9.229, 17.656], [8.85, 4.252, 22.704], [10.347, 4.813, 19.081], [5.991, 2.502, 20.698], [3.601, 7.752, 22.706], [9.802, 6.899, 15.096], [7.167, 6.379, 16.778], [0.74, 2.5, 20.694], [9.995, 2.5, 22.281], [3.599, 4.252, 22.709], [4.795, 8.953, 18.292], [6.041, 4.25, 22.654], [9.998, 9.5, 22.284], [7.247, 0.794, 19.048], [9.994, 6.0, 22.281], [0.793, 0.752, 22.653], [6.447, 2.068, 13.016], [2.158, 4.252, 21.18], [3.271, 9.502, 20.894], [0.774, 9.975, 15.192], [5.994, 6.001, 20.697], [3.595, 7.989, 16.343], [4.517, 7.751, 13.751], [7.4, 4.314, 19.092], [8.852, 0.753, 22.709], [4.745, 9.502, 22.283], [7.408, 0.752, 21.183], [2.827, 3.051, 16.761], [8.246, 0.735, 16.112], [6.655, 4.282, 15.775], [2.757, 2.765, 13.738], [3.268, 2.502, 20.896], [3.272, 6.0, 20.894], [6.218, 2.482, 18.432], [6.041, 0.753, 22.656], [2.158, 0.751, 21.179], [3.973, 1.704, 15.665], [5.432, 4.227, 17.473], [8.52, 9.502, 20.9], [2.16, 7.751, 21.18], [1.487, 0.684, 18.821], [8.851, 7.749, 22.708], [0.792, 7.753, 22.652], [7.407, 4.251, 21.18], [4.953, 1.397, 17.384], [10.392, 5.24, 16.043], [8.421, 7.939, 16.061], [8.268, 9.264, 13.141], [1.713, 8.369, 14.251], [7.464, 2.468, 16.899], [5.529, 5.615, 14.744], [5.08, 9.054, 15.449], [9.186, 3.198, 13.87], [3.093, 4.801, 17.596], [5.606, 2.74, 14.792], [4.291, 0.058, 14.536], [4.238, 6.374, 18.259], [0.577, 9.374, 18.537], [10.171, 1.016, 16.425], [2.823, 6.811, 14.895], [6.749, 9.686, 16.357], [10.361, 3.6, 17.518], [0.663, 7.253, 12.928], [3.167, 9.354, 13.2]]}, "run_times": ["melt and quench of 2 cells with the learned potential PET-MAD, 64 runs (161 atoms): 1,972 to 5,791 s each on 4 vCPUs (AMD EPYC, Intel Xeon).", "r²SCAN relaxation, 128 runs (161 atoms): 85 to 767 s each on 16 vCPUs (AMD EPYC, Intel Xeon).", "HSE06 single point, 4 runs (161 atoms): 411 to 1,130 s each on 16 vCPUs (AMD EPYC, Intel Xeon)."]}